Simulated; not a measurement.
{"formula": "ZnAu2(CN)4", "space_group": "C2/c", "property": "effective masses", "method": {"name": "r²SCAN without spin–orbit coupling or phonons, as the bare bands' conductivity masses, averaged over each edge's carriers at 300 K", "program": "The DFT code and BoltzTraP2 26.3.1", "known_error": "In our tests against HSE06 with spin–orbit coupling, r²SCAN's mean masses were 8% off for the electrons of 12 semiconductors and 13% off for the holes of nine, which were mostly too light."}, "notes": ["A carrier's mass is the harmonic mean over directions.", "The distance to the next band is the least at one k-point, among the states within 0.1 eV of the edge.", "Spin–orbit coupling on its heavy atoms can change the masses markedly.", "Values are capped at 50 mₑ. A heavier mass is only rough, and the interpolation's noise can make it far too light.", "Coordinates of k are in the reciprocal axes of the conventional cell.", "The remaining notes are on the crystal's structure and ground state.", "A real form can lie above another if it is made at high pressure or temperature. DFT can also misrank two forms, as r²SCAN puts rutile above anatase, and hcp Co above bcc.", "The gap in r²SCAN is typically 20 to 30% too narrow, by our tests.", "With spin–orbit coupling a gap in r²SCAN is usually too narrow, so it needn't be nearer the real one than the gap without."], "caution": "The crystal's structure or ground state is in some doubt; see the notes after the results.", "values": {"electron_mass_mₑ": 1.5, "electron_masses_by_direction_mₑ": {"along a": 0.64, "along b": 2.1, "normal to the ab plane": 48}, "electron_density_of_states_mass_mₑ": 3.7, "effective_density_of_conduction_states_at_300_K_per_cm3": 1.8e+20, "conduction_bottom_at": "zone-boundary point k = (0.5, 0.5, 0)", "distance_to_the_next_conduction_band_eV": 0.0, "hole_mass_mₑ": 1.4, "hole_masses_by_direction_mₑ": {"along a": 0.54, "along b": 3.8, "normal to the ab plane": "over 50"}, "hole_density_of_states_mass_mₑ": 3.7, "effective_density_of_valence_states_at_300_K_per_cm3": 1.8e+20, "valence_top_at": "zone-boundary point k = (0.5, 0.5, −0.5)", "distance_to_the_next_valence_band_eV": 0.0}, "structure": {"cell": {"a": 9.993, "b": 10.683, "c": 15.686, "beta": 98.73}, "sites": [["Zn", "8f", 0.228, 0.4676, 0.2432], ["Au", "4a", 0, 0, 0], ["Au", "4c", 0.25, 0.25, 0], ["Au", "8f", 0.079, 0.3025, 0.5095], ["C", "8f", 0.0081, 0.3781, 0.0995], ["C", "8f", 0.0881, 0.0051, 0.3956], ["C", "8f", 0.1613, 0.2257, 0.6192], ["C", "8f", 0.2247, 0.3428, 0.8898], ["N", "8f", 0.0685, 0.4202, 0.1618], ["N", "8f", 0.1428, 0.0042, 0.3357], ["N", "8f", 0.2069, 0.1722, 0.681], ["N", "8f", 0.2131, 0.4003, 0.8266]], "relaxed_in": "r²SCAN", "starting_structure": "a measured one from the Crystallography Open Database"}, "ground_state": {"method": "r²SCAN", "program": "dft", "energy_above_hull_meV_per_atom": 281, "magnetic_order": "none"}, "notes_on_the_results": {"notes": ["The valence band comes within 0.02 eV of its top at the zone-boundary point k = (0.5, 0.5, 0) too.", "Holes, whose edge lies at the zone-boundary point k = (0.5, 0.5, −0.5): 0.54 mₑ along a, 3.75 along b and over 2800 normal to the ab plane, with a harmonic mean of 1.42. Their band comes within 0.02 eV of that edge at the zone-boundary point k = (0.5, 0.5, 0), where the gap counts as direct. Their density-of-states mass, with all bands and valleys, is 3.67 mₑ. At the edge's own wavevector, the next band lies 0.15 eV lower. Among the states within 0.1 eV of the edge, that vertical distance falls to zero.", "The remaining notes are on the crystal's structure and ground state.", "Another structure of this formula, one from the Materials Project in space group P6_222, lies 8 meV per atom below the crystal.", "The ground state's band edges weren't searched for again with spin–orbit coupling, so its gap with that may be too wide."]}, "run_times": {"this_property": ["r²SCAN single point with band energies, 5 runs (44 atoms, 16 k-points): from 18 s (bands at 23 k-points) to 1.9 min (bands at 320 k-points) on 16 vCPUs (AMD EPYC), summing to 6.9 min.", "BoltzTraP2, band interpolation and Boltzmann transport (44 atoms, 8 bands, 431 irreducible k-points): 4 s on 4 vCPUs (AMD EPYC).", "Together these used 1.8 vCPU-hours."]}}